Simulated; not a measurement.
{"formula": "Sr2PdAs3", "space_group": "Fmmm", "property": "band gap", "method": {"name": "HSE06, without phonons or spin–orbit coupling", "program": "dft", "known_error": "In our tests HSE06 closed several narrow gaps, of up to 0.3 eV, and an optical one of 0.75 eV. A zero can also be false where the real crystal has a lower symmetry."}, "values": {"band_gap_eV": 0.0}, "structure": {"cell": {"a": 8.796, "b": 9.317, "c": 14.305}, "sites": [["Sr", "8f", 0.25, 0.25, 0.25], ["Sr", "8g", 0.2428, 0, 0], ["Pd", "8i", 0, 0, 0.3235], ["As", "8i", 0, 0, 0.1537], ["As", "16m", 0, 0.2234, 0.4152]], "relaxed_in": "r²SCAN+rVV10", "starting_structure": "a calculated one from the Alexandria database"}, "ground_state": {"method": "r²SCAN+rVV10", "program": "dft", "energy_above_hull_meV_per_atom": 75, "band_gap_eV": 0.0, "magnetic_order": "none"}, "run_times": {"this_property": ["HSE06 single point with band energies (12 atoms, 75 k-points, bands at 7 k-points): 23 s on 16 vCPUs (AMD EPYC)."]}}